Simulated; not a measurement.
{"formula": "Cu3PSe2S2", "space_group": "Pmn2_1", "property": "point defect", "of": {"defect": "interstitial S"}, "method": {"name": "r²SCAN supercell at one k-point, searched from several starting structures in PBEsol, corrected for its size, and set against HSE06's band edges", "program": "VASP 6.6.1, with our DFT code for the band edges and the permittivity, and pydefect 0.10.1 for the correction"}, "notes": ["Charges from 0 to −2 were calculated, in a supercell of 64 atoms whose images lie 11.6 Å apart. There, at one mean-value k-point, away from Γ, VASP relaxed 13 defect structures with PBEsol, and then, with r²SCAN, the best at each charge that the defect held. A relaxation stops, often at its first step in the second functional, once it is predicted to gain under 4 meV more in the first or 8 meV in the second, and that gain is counted. One that runs out of steps may have up to 50 meV left. The size correction (after Kumagai and Oba) uses a static permittivity of 11.4 to 11.8 by axis.", "The remaining notes are on the crystal's structure and ground state.", "r²SCAN puts Cu's and Ag's filled d levels too high, so such a compound's gap is typically 0.6 to 1.1 eV too narrow, and can close."], "caution": "Some of these results are doubtful; see the notes after them.", "values": {"host_band_gap_eV": 1.57, "stable_charges": [0], "further_charges_may_be_stable": true, "transition_levels": [], "formation_energy_with_fermi_level_at_valence_band_top_eV": {"0": 1.91, "-1": 4.29, "-2": 5.8}, "formation_energy_with_fermi_level_in_mid_gap_eV": 1.91, "growth_for_these_energies": {"favours_the_defect": "most", "chemical_potentials_from_elements_at_0_K_eV": {"S": -0.33}, "in_equilibrium_with": ["the phases into which the crystal would decompose, in its place", "elemental Se", "solid Cu₃PS₄ from the Materials Project", "solid Cu₃PSe₃S from our own calculations"]}, "opposite_growth": {"chemical_potentials_from_elements_at_0_K_eV": {"S": -0.59}, "in_equilibrium_with": ["the phases into which the crystal would decompose, in its place", "solid Cu₃PS₄ from the Materials Project", "solid Cu₃PSe₃S from our own calculations", "solid CuP₂ from the Materials Project", "solid Cu₃Se₂ from the Materials Project"], "adds_to_formation_energy_eV": 0.26}}, "structure": {"cell": {"a": 7.371, "b": 6.509, "c": 6.238}, "sites": [["Cu", "2a", 0, 0.1721, 0], ["Cu", "4b", 0.2476, 0.3406, 0.4621], ["P", "2a", 0, 0.8188, 0.492], ["Se", "2a", 0, 0.1435, 0.6127], ["Se", "2a", 0, 0.8241, 0.1311], ["S", "4b", 0.2348, 0.6623, 0.6016]], "relaxed_in": "r²SCAN", "starting_structure": "a calculated one from the Materials Project"}, "ground_state": {"method": "r²SCAN", "program": "our DFT code", "energy_above_hull_meV_per_atom": 19, "magnetic_order": "none"}, "notes_on_the_results": {"notes": ["Aligned by the mean electrostatic potential, HSE06's valence-band top lies 0.56 eV below r²SCAN's, and its conduction-band bottom 0.20 eV above r²SCAN's, whose gap is 0.81 eV with the supercell's settings. Unless it is said below, a deep level stays put while those edges move, so its depth changes by that edge's shift.", "The defect is neutral at every Fermi level, with no level in the gap. No negative state was found to be stable in the gap (though the crossing (0/−2) lies only 0.37 eV inside the conduction band).", "At a charge of 0, it has 1 P at 2.07 Å, 1 S at 2.07 Å and 1 Cu at 2.44 Å, and one S atom has moved 0.9 Å away from it.", "These energies put the crystal 19 meV per atom above its competing phases of other formulas, which is within the functional's error, so it is taken as level with them, which narrows the chemical potentials' range or fixes them. From its element at 0 K, whatever else that would form, it costs 0.33 eV less.", "No run was made at a positive charge, since the search stops where PBEsol shows no level of the defect's own for more holes, so such a state isn't ruled out.", "At a charge of −2, where it isn't stable, the last carriers may be the band's own, which only so small a cell holds near the defect. Only its likeliest places were calculated, so a lower one may have been missed. Only the nearest neighbours are listed, so longer bonds may be left out."], "on_the_method": {"known_error": "This sort of defect wasn't checked systematically, but donors' levels deeper than 0.1 eV were 0.4 eV from measured ones on average, and anion vacancies' 0.6 eV; formation energies were 0.5 eV off for Schottky and Frenkel pairs, nearly all in halides, and a like calculation of neutral oxygen vacancies was 0.8 eV off."}}, "run_times": {"this_property": ["Our DFT code, r²SCAN single point (16 atoms, 36 k-points): 16 s on 4 vCPUs (Intel Xeon Platinum 8488C).", "Our DFT code, HSE06 single point with band energies (16 atoms, 54 k-points, bands at 3 k-points): 4.8 min on 16 vCPUs (Intel Xeon).", "Our DFT code, r²SCAN single point with band energies (16 atoms, 64 k-points, bands at 4 k-points): 5 s on 16 vCPUs (AMD EPYC).", "Our DFT code, r²SCAN DFPT Γ-point phonons, permittivity and Born charges with their ground state (16 atoms, 96 k-points, 504-point k-mesh for the density and further k-points of its own for the field's response): 4.5 min on 16 vCPUs (AMD EPYC).", "pydefect, finite-size charge corrections, 9 runs: 2 to 3 s each on 4 vCPUs, summing to 21 s.", "Its runs, timed or not, include those on the perfect crystal, and any on an element, but not those behind its hull of competing phases."]}}